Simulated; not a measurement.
{"formula": "CaIn2Te4", "space_group": "I422", "property": "relaxed structure and formation energy", "method": {"name": "r²SCAN+rVV10", "program": "dft"}, "notes": ["A learned potential took the relaxation's first steps, and DFT finished it. No distortion of lower symmetry was looked for, except any that an order of spins or orbitals brings, so the crystal may be unstable against one.", "The values with spin–orbit coupling rest on a further run, with no atom moved. All the others leave it out.", "The hull is built from a list of measured and predicted phases of these elements, in the same method. Most of those were relaxed by a learned potential and then loosely by DFT, which in a few left the potential's cell as it was.", "The formation energy is relative to fcc Ca, fcc In and trigonal Te.", "The relaxed crystal is itself among the listed phases, one from the Materials Project.", "Without spin–orbit coupling, a narrow gap in r²SCAN+rVV10 of a compound of Sb, Te, Hg or Tl can be too wide as well as too narrow.", "With spin–orbit coupling a gap in r²SCAN+rVV10 is usually too narrow, so it needn't be nearer the real one than the gap without."], "structure": {"cell": {"a": 8.174, "c": 7.059}, "sites": [["Ca", "2a", 0, 0, 0], ["In", "4c", 0, 0.5, 0], ["Te", "8j", 0.3109, 0.8109, 0.25]], "relaxed_in": "r²SCAN+rVV10", "before_relaxation": {"source": "a calculated one from the Materials Project", "space_group": "I422", "cell": {"a": 8.285, "c": 7.12}, "sites": [["Ca", "2a", 0, 0, 0], ["In", "4c", 0, 0.5, 0], ["Te", "8j", 0.3106, 0.8106, 0.25]]}}, "values": {"formation_energy_eV_per_atom": -0.785, "energy_above_hull_meV_per_atom": 65, "cohesive_energy_eV_per_atom": 3.29, "band_gap_eV": 1.0, "gap_is_direct": false, "least_direct_gap_eV": 1.21, "density_g_per_cm3": 5.49, "volume_Å3_per_atom": 33.69, "magnetic_order": "none", "formation_energy_with_spin_orbit_eV_per_atom": -0.78, "band_gap_with_spin_orbit_eV": 0.85, "least_direct_gap_with_spin_orbit_eV": 1.19, "dimensions_of_bonding": 3, "is_polar": false, "nearest_neighbours_Å": {"In–Te": 2.81, "Ca–Te": 3.46}, "neighbours": {"Ca": "8 Te at 3.46 Å", "In": "4 Te at 2.81 Å [InTe₄ tetrahedron, angles 102 to 113°]", "Te": "2 In at 2.81 Å (78° apart) and 2 Ca at 3.46 Å"}, "shortest_distances_of_other_pairs_Å": {"In–In": 3.53}, "lowest_mixture_of_other_formulas": [{"formula": "In2Te3", "space_group": "Cc", "share_of_atoms": 0.714, "formation_energy_eV_per_atom": -0.42, "structure_is_from": "our own calculations"}, {"formula": "CaTe", "space_group": "Fm-3m", "share_of_atoms": 0.286, "formation_energy_eV_per_atom": -1.927, "structure_is_from": "the Materials Project"}], "energy_above_that_mixture_meV_per_atom": 65}, "notes_on_the_results": {"notes": ["Through its 8 Te, Ca shares edges with 4 In, and corners with 8 Ca and 8 In. Through its 4 Te, In shares edges with 2 Ca and 2 In, and corners with 4 Ca.", "Another structure of this formula, one built by analogy with a form of SrIn₂Te₄, in space group Cccm, lies 31 meV per atom below the crystal. That structure has a formation energy of −0.817 eV per atom and 34.0 Å³ per atom, and is listed with 14 atoms in its primitive cell. On its own mesh of k-points, that structure's gap is 1.1 eV in r²SCAN+rVV10.", "No moments survive from a start with parallel spins.", "The band gap is indirect, from a point near k = (0.2, 0.2, 0) to the zone-boundary point k = (1, 0, 0). The least direct gap lies at the zone-boundary point k = (1, 0, 0). Here k is in the reciprocal axes of the conventional cell."], "on_the_method": {"known_error": "On compounds with a large volume per atom in our tests, it missed measured formation enthalpies by 0.06 eV per atom and volumes by 1.7% on average. Its competing phases and elements may have used any of our builds. Put on one zero, their energies agreed within 0.13 meV per atom in nine of ten, but about one magnetic run in fifty ended in another state."}}, "run_times": {"relaxation_and_ground_state": ["The learned potential PET-MAD, first guess at the structure, which DFT may not use (7 atoms): 12 s on 4 vCPUs (AMD EPYC).", "r²SCAN+rVV10 single point, 3 runs (7 atoms): from 6 s (3×3×3 k-mesh) to 15 s (45 k-points, spin-polarised) on 4 vCPUs (AMD EPYC), summing to 34 s.", "r²SCAN+rVV10 relaxation (7 atoms, 45 k-points, 5 steps): 15 s on 4 vCPUs (AMD EPYC).", "r²SCAN+rVV10 single point with band energies, 4 runs (7 atoms, 45 k-points): from 8 s (bands at 8 k-points) to 13 s (bands at 35 k-points) on 4 vCPUs (AMD EPYC), summing to 41 s.", "r²SCAN+rVV10+SOC single point with band energies (7 atoms, 3×3×3 k-mesh, bands at 9 k-points): 14 s on 4 vCPUs (AMD EPYC).", "r²SCAN+rVV10+SOC single point with band energies (7 atoms, 3×3×3 k-mesh, with a search for the band edges over many further k-points): 11 s on 16 vCPUs (AMD EPYC).", "Together these used 11 vCPU-minutes."]}}